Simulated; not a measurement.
{"formula": "ScCo2", "space_group": "Fd-3m", "property": "magnetic moments under pressure", "method": {"name": "r²SCAN, from cells of slightly less and more volume with the shape and atoms relaxed, at 0 K", "program": "dft", "known_error": "In our tests of r²SCAN on three strongly magnetic metals, the net moment's fall with pressure was within 12% of the measured one in two of them, but three times too small in YFe₂, and in 29 crystals whose d ln m/d ln V was 1 or more, another meta-GGA found no magnetic order in half, and typically differed by a factor of two in the rest."}, "notes": ["The remaining notes are on the crystal's structure and ground state.", "r²SCAN can give a metal moments that are too large, or that the real one lacks, and can choose the wrong order."], "caution": "Some of these results are doubtful; see the notes after them.", "structure": {"origin_choice": 2, "cell": {"a": 6.896}, "sites": [["Sc", "8a", 0.125, 0.125, 0.125], ["Co", "16d", 0.5, 0.5, 0.5]], "relaxed_in": "r²SCAN", "starting_structure": "a measured one from the Crystallography Open Database"}, "values": {"log_moment_slope_with_log_volume": 1.33, "hydrostatic_bulk_modulus_GPa": 140}, "ground_state": {"method": "r²SCAN", "program": "dft", "energy_above_hull_meV_per_atom": 0, "magnetic_order": "ferromagnetic"}, "notes_on_the_results": {"notes": ["With 2% less and more volume (steps of 0.02 in ln V), and the shape and atoms relaxed, in the same magnetic order, the pressure changes by +2.94 and −2.65 GPa, which is a bulk modulus of 140 GPa.", "The integral of the spin density's size, which is 1.35 μB per atom, changes by −2.63% when squeezed and by +2.70% when stretched, so d ln m/d ln V is 1.33. The net moment changes by −0.042 and +0.051 μB per formula unit.", "In this method a strain lowers the structure's energy, so it is mechanically unstable, and these results are for it with its symmetry kept."]}, "run_times": {"this_property": ["r²SCAN relaxation in a fixed cell, 3 runs (6 atoms, 10×10×10 k-mesh, spin-polarised, 1 step): 6 to 14 s each on 16 vCPUs, summing to 33 s."]}}